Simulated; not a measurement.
{"formula": "CaYAl", "space_group": "P6_3/mmc", "property": "orbital make-up of the electronic states", "method": {"name": "r²SCAN, with Löwdin's projections of the states", "program": "our DFT code", "known_error": "In our tests on 61 crystals, our DFT code and VASP agreed within 0.05 eV on a centre and 1 point on a share nine times in ten, but another choice of orbitals often changes a share by 10 to 60% of itself, and typically moves a centre by 0.1 eV, or by 0.3 for an early metal's d and 0.7 for a metal's p."}, "notes": ["Our DFT code projects the states on free atoms' orbitals, made orthogonal by Löwdin's method, and our own script averages over energy, so counts and shares are approximate.", "A shell's centre is the mean energy of the middle 80% of its filled states, over all its element's atoms, and its marks are the means around their 10% and 90% points. Its count includes its share of the bonds, so a formally empty shell has one too.", "Energies are from the Fermi level, and states are counted down to −17 eV. A shell may have gaps between its marks, so its centre is a mean and needn't be a level. Weight in a distant band can pull a mark far out, and the centre too.", "Densities of states are of both spins, and are converged to about 5%, except beside narrow peaks and in dips. Those at the Fermi level are averaged over about 0.1 eV, so beside a steep edge they take in its tail.", "The rest of the states lies in shells that aren't named, such as most elements' outer s, or in no orbital, as between the atoms. Most metals' empty p shells aren't projected on, so their neighbours' counts and shares take in part of that weight.", "The empty d shell of Ca is projected on for the shares, and not for the counts.", "The d shells of Ca and Y are wide enough to take in part of the neighbours' states, so their weight in the filled states and at the Fermi level can be too high."], "structure": {"cell": {"a": 5.308, "c": 6.759}, "sites": [["Ca", "2a", 0, 0, 0], ["Y", "2c", "1/3", "2/3", 0.25], ["Al", "2d", "1/3", "2/3", 0.75]], "relaxed_in": "r²SCAN", "starting_structure": "a calculated one from the Alexandria database"}, "values": {"filled_shells": {"Y 4d": {"electrons_per_atom": 2.2, "centre_eV": -1.33, "lower_mark_eV": -4.0, "upper_mark_eV": -0.4}, "Al 3p": {"electrons_per_atom": 3.0, "centre_eV": -1.34, "lower_mark_eV": -2.6, "upper_mark_eV": -0.5}}, "states_at_the_fermi_level_per_eV_per_atom": 0.21, "mean_states_per_eV_per_atom_in_ranges_from_the_fermi_level": {"−1.5 to 0 eV": 0.86, "−0.3 to 0 eV": 0.24, "0 to 0.3 eV": 0.28, "0 to 1.5 eV": 0.86}, "shares_at_the_fermi_level_percent": {"Y 4d": 38, "Al 3p": 27, "Ca 3d": 26, "the rest": 10}, "states_at_the_fermi_level_per_eV_per_atom_of_its_element": {"Ca 3d": 0.16, "Y 4d": 0.23, "Al 3p": 0.17}}, "ground_state": {"method": "r²SCAN", "program": "our DFT code", "energy_above_hull_meV_per_atom": 36, "magnetic_order": "none"}, "notes_on_the_results": {"notes": ["Within 1.5 eV of the Fermi level the density of states, per eV and atom and averaged over about 0.1 eV, is highest (1.50) at −0.65 eV. It stays above half of that from −1.38 to −0.43 eV. Within 1.5 eV of the Fermi level it is lowest (0.18) at −0.05 eV."]}, "run_times": {"this_property": ["Our DFT code, r²SCAN single point with density of states, 2 runs (6 atoms, 384 k-points, 1,960-point k-mesh for the density of states): 17 to 20 s each on 4 vCPUs (AMD EPYC).", "Of these, the runs added for the analysis of the shells (methods run: r²SCAN) used 80 vCPU-seconds.", "Of these, the runs added for the analysis of the Fermi level (methods run: r²SCAN) used 68 vCPU-seconds.", "A calculation may also rest on runs that weren't added for it."]}}